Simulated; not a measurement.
{"formula": "Li4Fe2WTeO12", "space_group": "P1", "property": "magnetic ground state among collinear orders", "method": {"name": "r²SCAN+U (U = 2.5 eV on Fe and 3 eV on W)", "program": "dft", "known_error": "On oxides and halides with a U in our tests, it told rightly whether a magnet has a net moment or is an antiferromagnet in 158 of 184, missed measured ordered moments by 0.3 μB on average, and gave an order to 10 of 11 that really have none. Its competing phases and elements may have used any of our builds. Put on one zero, their energies agreed within 0.13 meV per atom in nine of ten, but about one magnetic run in fifty ended in another state."}, "notes": ["The moments are spins alone, and a site's is that within a sphere whose radius is about 0.4 of its atom's shortest bond.", "A label such as Fe1 counts that element's sites, in the structure's order.", "The values with spin–orbit coupling rest on a further run, with no atom moved and the spins started along c. All the others leave it out.", "In our tests on oxides, the gap in r²SCAN with a U missed measured ones by 0.5 eV on average, and was about as often too wide as too narrow."], "caution": "Some of these results are doubtful; see the notes after them.", "structure": {"cell": {"a": 5.108, "b": 5.298, "c": 7.233, "alpha": 84.86, "beta": 90.69, "gamma": 92.16}, "sites": [["Li", "1a", 0, 0, 0], ["Li", "1a", -0.0015, 0.005, 0.5012], ["Li", "1a", 0.4972, 0.5087, -0.0009], ["Li", "1a", 0.5092, 0.5044, 0.501], ["Fe", "1a", 0.0078, 0.5768, 0.7825], ["Fe", "1a", 0.5129, 0.067, 0.2917], ["W", "1a", 0.0058, 0.5734, 0.2807], ["Te", "1a", 0.5053, 0.0812, 0.7922], ["O", "1a", 0.1246, 0.5989, 0.04], ["O", "1a", 0.1818, 0.9082, 0.735], ["O", "1a", 0.1903, 0.2976, 0.3671], ["O", "1a", 0.3244, 0.781, 0.3587], ["O", "1a", 0.3408, 0.3987, 0.7395], ["O", "1a", 0.3776, 0.1048, 0.0476], ["O", "1a", 0.6355, 0.1071, 0.5425], ["O", "1a", 0.6913, 0.4012, 0.238], ["O", "1a", 0.6913, 0.7937, 0.874], ["O", "1a", 0.8141, 0.2842, 0.8661], ["O", "1a", 0.8419, 0.8958, 0.248], ["O", "1a", 0.8876, 0.6051, 0.5482]], "relaxed_in": "r²SCAN+U (U = 2.5 eV on Fe and 3 eV on W)", "starting_structure": "a calculated one from the Alexandria database"}, "values": {"magnetic_order": "antiferromagnetic", "kind_of_order_is_decided_in_this_method": true, "net_moment_μB_per_formula_unit": 0.0, "site_moments_μB": {"Fe1": [3.35, -3.35], "Fe2": [3.36, -3.36], "O3": [0.07, -0.07], "O5": [0.13, -0.13], "O9": [0.06, -0.06], "O11": [0.16, -0.16]}, "with_spin_orbit": {"sizes_of_spin_moments_μB": {"Fe": 3.36, "O": {"from": 0.0, "to": 0.16}}}, "without_it_on_the_same_k_points": {"sizes_of_spin_moments_μB": {"Fe": 3.36, "O": {"from": 0.0, "to": 0.16}}}, "list_of_orders": [{"order": "the ground state's order (spins opposed in none of the Fe1–Fe2 pairs at 4.91 Å, all at 4.94 Å, none at 5.02 Å and none at 5.23 Å)", "energy_meV_per_magnetic_atom": -11.9}, {"order": "spins opposed in all of the Fe1–Fe2 pairs at 4.91 Å, none at 4.94 Å, none at 5.02 Å and all at 5.23 Å", "energy_meV_per_magnetic_atom": -8.6}, {"order": "spins opposed in none of the Fe1–Fe2 pairs at 4.91 Å, all at 4.94 Å, all at 5.02 Å and all at 5.23 Å", "energy_meV_per_magnetic_atom": -6.2}, {"order": "spins opposed in all of the Fe1–Fe2 pairs at 4.91 Å, none at 4.94 Å, all at 5.02 Å and all at 5.23 Å", "energy_meV_per_magnetic_atom": -4.9}, {"order": "parallel spins", "energy_meV_per_magnetic_atom": 0}]}, "ground_state": {"method": "r²SCAN+U", "program": "dft", "energy_above_hull_meV_per_atom": 105}, "notes_on_the_results": {"notes": ["By their coarse meshes of k-points, the list's energies can be several meV off.", "Spins are parallel out to 4.91 Å, and opposed in all of the Fe1–Fe2 pairs at 4.94 Å and in none at 5.02 Å. The spins form alternating (1 −1 0) layers, 3.7 Å apart.", "This is the lowest state found from 17 collinear starts. The list's distances and energies, per Fe, are from rougher runs with fewer k-points, on the structure relaxed from parallel spins. With the two compared states relaxed and with the full k-points, this state lies 12.6 meV per Fe below parallel spins. The list leaves out further states, from −3.6 up.", "The electrons with a U may settle in several states, and this is the lowest that a search found in this cell."]}}